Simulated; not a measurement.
{"formula": "KHPO3F", "space_group": "P2_1", "property": "orbital make-up of the electronic states", "method": {"name": "r²SCAN, with Löwdin's projections of the states", "program": "our DFT code", "known_error": "In our tests on 61 crystals, our DFT code and VASP agreed within 0.05 eV on a centre and 1 point on a share nine times in ten, but another choice of orbitals often changes a share by 10 to 60% of itself, and typically moves a centre by 0.1 eV, or by 0.3 for an early metal's d and 0.7 for a metal's p."}, "notes": ["Our DFT code projects the states on free atoms' orbitals, made orthogonal by Löwdin's method, and our own script averages over energy, so counts and shares are approximate.", "A shell's centre is the mean energy of the middle 80% of its filled states, over all its element's atoms, and its marks are the means around their 10% and 90% points. Its count includes its share of the bonds, so a formally empty shell has one too.", "What a shell has below the lowest energy that is counted, as in the 2s bands of N, O and F, is left out, so its count can be short.", "Energies are from the valence-band top, and states are counted down to −12 eV, or −17 for K 3p. A shell may have gaps between its marks, so its centre is a mean and needn't be a level. Weight in a distant band can pull a mark far out, and the centre too.", "The shares of the highest filled and the lowest empty state are means over any states that are degenerate with them. Those within 0.3 eV can differ, since a flatter band nearby can outweigh that state.", "The remaining notes are on the crystal's structure and ground state.", "The gap in r²SCAN is typically 20 to 30% too narrow, by our tests."], "caution": "Some of these results are doubtful; see the notes after them.", "structure": {"cell": {"a": 7.207, "b": 14.023, "c": 7.669, "beta": 90.55}, "sites": [["K", "2a", 0.0029, 0, 0.194], ["K", "2a", 0.3074, 0.4946, 0.2791], ["K", "2a", 0.3052, 0.7368, 0.5946], ["K", "2a", 0.3778, 0.2661, 0.9251], ["H", "2a", 0.0418, 0.3176, 0.6198], ["H", "2a", 0.0715, 0.0972, 0.5206], ["H", "2a", 0.1812, 0.8493, 0.9214], ["H", "2a", 0.3606, 0.9458, 0.4127], ["P", "2a", 0.1469, 0.7372, 0.1206], ["P", "2a", 0.1942, 0.9925, 0.7173], ["P", "2a", 0.1977, 0.2559, 0.4048], ["P", "2a", 0.4547, 0.5093, 0.7811], ["O", "2a", 0.0048, 0.2993, 0.8084], ["O", "2a", 0.0412, 0.0456, 0.6117], ["O", "2a", 0.0798, 0.3355, 0.4957], ["O", "2a", 0.0852, 0.1666, 0.3788], ["O", "2a", 0.1047, 0.9426, 0.8669], ["O", "2a", 0.2381, 0.7845, 0.9569], ["O", "2a", 0.2897, 0.6967, 0.2399], ["O", "2a", 0.3057, 0.2959, 0.2594], ["O", "2a", 0.3268, 0.9359, 0.6093], ["O", "2a", 0.3395, 0.546, 0.6331], ["O", "2a", 0.3608, 0.4631, 0.9311], ["O", "2a", 0.3784, 0.9454, 0.2818], ["F", "2a", 0.0419, 0.6495, 0.0326], ["F", "2a", 0.3144, 0.0768, 0.7965], ["F", "2a", 0.343, 0.2297, 0.5565], ["F", "2a", 0.4362, 0.0992, 0.1426]], "relaxed_in": "r²SCAN", "starting_structure": "a measured one from the Crystallography Open Database"}, "values": {"filled_shells": {"K 3p": {"electrons_per_atom": 6.0, "centre_eV": -10.62, "lower_mark_eV": -10.8, "upper_mark_eV": -10.3}, "H 1s": {"electrons_per_atom": 0.4, "centre_eV": -7.68, "lower_mark_eV": -9.2, "upper_mark_eV": -4.1}, "P 3p": {"electrons_per_atom": 1.1, "centre_eV": -4.84, "lower_mark_eV": -7.9, "upper_mark_eV": -1.7}, "O 2p": {"electrons_per_atom": 5.0, "centre_eV": -2.33, "lower_mark_eV": -6.5, "upper_mark_eV": -0.4}, "F 2p": {"electrons_per_atom": 5.6, "centre_eV": -4.98, "lower_mark_eV": -7.8, "upper_mark_eV": -2.6}}, "shares_within_0.3_eV_of_the_valence_band_top_percent": {"O 2p": 96, "F 2p": 1, "P 3p": 1, "the rest": 2}, "shares_within_0.3_eV_of_the_conduction_band_bottom_percent": {"H 1s": 4, "O 2p": 2, "F 2p": 1, "the rest": 93}, "shares_of_the_highest_filled_state_percent": {"O 2p": 96, "F 2p": 1, "P 3p": 1, "the rest": 2}, "shares_of_the_lowest_empty_state_percent": {"H 1s": 4, "O 2p": 1, "F 2p": 1, "the rest": 94}}, "ground_state": {"method": "r²SCAN", "program": "our DFT code", "energy_above_hull_meV_per_atom": 0, "magnetic_order": "none"}, "notes_on_the_results": {"notes": ["The highest energy at which K 3p holds most of the states is −10.26 eV, and the next band begins 0.90 eV above that.", "The rest of the states lies in shells that aren't named, such as most elements' outer s, or in no orbital, as between the atoms. At the conduction-band bottom it is so large that the named shells are a poor description. Most metals' empty p shells aren't projected on, so their neighbours' counts and shares take in part of that weight."]}, "run_times": {"this_property": ["Our DFT code, r²SCAN single point with density of states (56 atoms, 48 k-points, 256-point k-mesh for the density of states): 6.8 min on 16 vCPUs (AMD EPYC)."]}}